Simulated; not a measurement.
{"formula": "Li2NiMn2TiO8", "space_group": "C2/m", "property": "a calculation that gave no result", "of": {"calculation": "magnetocrystalline anisotropy", "settings": {"functional": "r2SCAN", "self-consistent": false}}, "method": {"name": "magnetocrystalline anisotropy, for the crystal as relaxed in r²SCAN+U (U = 2.4 eV on Ni, 1.7 eV on Mn and 1.4 eV on Ti)", "program": "dft"}, "notes": ["The remaining notes are on the crystal's structure and ground state.", "In our tests on oxides, the gap in r²SCAN with a U missed measured ones by 0.5 eV on average, and was about as often too wide as too narrow.", "r²SCAN+U can choose the wrong magnetic order, or give one to a crystal that really has none."], "caution": "The crystal's structure or ground state is in some doubt; see the notes after the results.", "structure": {"cell": {"a": 10.097, "b": 5.753, "c": 5.873, "beta": 124.74}, "sites": [["Li", "4i", 0.3843, 0, 0.1415], ["Ni", "2a", 0, 0, 0], ["Mn", "4f", 0.25, 0.25, 0.5], ["Ti", "2c", 0, 0, 0.5], ["O", "4i", 0.2411, 0, 0.7135], ["O", "4i", 0.2457, 0, 0.2831], ["O", "8j", 0.0217, 0.2329, 0.2833]], "relaxed_in": "r²SCAN+U (U = 2.4 eV on Ni, 1.7 eV on Mn and 1.4 eV on Ti)", "starting_structure": "a calculated one from the Materials Project"}, "ground_state": {"method": "r²SCAN+U", "program": "dft", "energy_above_hull_meV_per_atom": 30, "magnetic_order": "antiferromagnetic"}, "notes_on_the_results": {"notes": ["The anisotropy is not settled, since the spins' response to spin–orbit coupling comes out unstable. An unstable response may be the method's fault, or the calculated collinear order may be no minimum.", "The remaining notes are on the crystal's structure and ground state.", "In rougher runs, whose k-points may differ, another magnetic order lies only 0.8 meV per Ni or Mn atom above the one that is given, and has a gap in r²SCAN+U that is about 0.4 eV narrower."]}, "run_times": {"this_calculation": ["r²SCAN single point with force-theorem magnetic anisotropy, stopped by an error, 3 runs (28 atoms, 32 k-points, spin-polarised): 53 to 88 s each on 16 vCPUs (Intel Xeon), summing to 3.3 min."]}}